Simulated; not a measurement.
{"material": "amorphous SiO₂/largely crystalline HfO₂ with an oxide layer of 75% Gd and 25% Dy", "family": "dipole layers between amorphous silica and largely crystalline hafnia", "design": {"dopant": "Dy", "codopant": "Gd", "share": 75}, "added_cations_1e14_per_cm2": {"Dy": 1.81, "Gd": 5.44}, "method": "Learned potentials made this structure. NEP89 quenched the two films, and PET-MAD relaxed them, and then, with every mass set to 25 u, melted the middle of the stack at 5000 K, held it at 3200 K for 4.5 ps, cooled it to 1400 K in 9 ps and then to 100 K, and relaxed it. r²SCAN in VASP at 420 eV (PAW, Γ point, dipole correction) then relaxed it for up to 12 steps, towards 0.12 eV/Å. Atoms tagged 0 stayed where the potentials put them, and those tagged 2 moved as one body. A threshold shift is the vacuum step of a blank, which is the same stack with a layer of HfO₂, less this stack's. The learned potential is poor for open 4f shells, so it melted Y in place of Dy, and only the DFT relaxation tells the two apart. There Dy is trivalent, with its 4f electrons held in the core, so their levels are left out of the gap. The learned potential is poor for open 4f shells, so it melted Y in place of Gd, and only the DFT relaxation tells the two apart. There Gd is trivalent, with its 4f electrons held in the core, so their levels are left out of the gap. Our DFT code has no PAW file of Eu, Gd or Yb with 4f in the core, so VASP calculated these cells. The undoped ones are our DFT code's.", "check_against_measurements": "This method missed its check: for six elements, differences between mean shifts were 0.32 V off, where 0.25 was allowed and predicting no change gives 0.44. That supports a large change's direction, and not its size. The other quantities are unchecked. Measured with Dy alone, in other stacks: about −0.25 V from a 1 nm cap, of which an unknown share reached the interface (Van Elshocht et al., Journal of Vacuum Science and Technology B 27, 209, 2009). Measured with Gd alone, in other stacks: about −0.35 V from a cap of unknown dose, though +0.11 V without the gate's silicon overlayer (Caraveo-Frescas et al., Applied Physics Letters, 2012).", "limits": "There is no silicon channel, gate metal or fixed charge, and the layer was put at the interface by hand. The potentials have no explicit long-range electrostatics. PET-MAD's energies favour large dipoles more than r²SCAN's do, so it probably exaggerates differences between layers. The slab's free faces can set its gap. The melt's height is fixed by an assumed volume for each oxide, which the added thickness mostly repeats.", "note": "This is one small glass. Its step scatters from glass to glass by 0.6 to 1.2 V, depending on the layer, so only the mean of many is a prediction. A state's shares are of its weight inside VASP's PAW spheres, and another division would give other shares.", "caution": "Some of these results are doubtful; see the notes after them.", "zero_of_the_shifts": "The blank only adds HfO₂ to HfO₂, which should shift nothing, yet its vacuum step lies 0.26 ± 0.05 V from that of the stack with no layer, for an unknown cause. So the zero of these shifts is unsure by about that much, and those from the blank were mostly more negative than the measured ones.", "threshold_shift_of_all_cells_V": {"mean": -0.475, "standard_error": 0.069, "cells": 128, "mean_from_the_stack_with_no_layer": -0.21}, "r2SCAN": {"vacuum_step_hafnia_less_silica_eV": -3.07, "slab_gap_eV": 2.872, "highest_filled_state_shares": {"O": 0.98, "Si": 0.01, "Hf": 0.0, "Gd": 0.01, "Dy": 0.0}, "lowest_empty_state_shares": {"O": 0.15, "Si": 0.0, "Hf": 0.85, "Gd": 0.0, "Dy": 0.0}, "threshold_shift_V": 1.24, "largest_force_left_eV_per_angstrom": 0.113, "dopants": {"Dy": {"effective_coordination_number": 4.89, "oxygen_bond_angstrom": 2.22, "share_of_its_oxygens_on_Si": 0.73, "share_of_its_oxygens_on_Hf": 0.36}, "Gd": {"effective_coordination_number": 5.14, "oxygen_bond_angstrom": 2.302, "share_of_its_oxygens_on_Si": 0.7, "share_of_its_oxygens_on_Hf": 0.37}}, "Si_O_Si_bridges": 38, "oxygens_on_one_Si": 20, "O_O_bonds": 0}, "structure_from_the_learned_potentials": {"cell_angstrom": [10.5, 10.5, 29.0], "elements": "O O Si O O Si O O O O Si Si O Si O O Si Si Si O Si O O O Si Si O O O O Si Si O O O O Si O O O O O Si O Si Si O Si O O O O Si O O O O O O O O Si O Si Si Si O O Si O O O O O Hf O O O O O O Hf Hf Hf Hf O Hf Hf O O O O O O O Hf O Hf O O O O O O Hf O Hf Hf O O Hf O Hf O O O O O Hf Hf Hf O O Hf O O O Hf O O O Hf Hf O O Hf O O O O Hf Hf O O Gd Gd Gd O O O O O Dy O O Dy Gd O O O O O Gd Gd", "tags": "10011100110111100111001010010100011010000001010000110001011001111111010121122121211112211111222221211221122211222122111111112222111221221211222211111111111111111111", "positions_angstrom": [[7.566, 4.016, 13.84], [4.109, 6.675, 7.3], [1.584, 4.051, 7.823], [1.23, 9.606, 14.516], [3.732, 6.121, 12.339], [1.487, 2.833, 10.468], [2.352, 7.379, 5.547], [8.678, 5.124, 7.44], [2.71, 1.886, 9.943], [8.387, 3.839, 9.458], [1.629, 8.667, 6.267], [0.157, 6.062, 14.799], [9.998, 7.503, 14.283], [1.854, 8.769, 9.514], [7.52, 1.648, 11.318], [1.655, 8.47, 7.893], [7.398, 9.168, 8.356], [2.958, 7.484, 12.057], [6.526, 0.332, 15.541], [1.752, 3.449, 11.982], [3.836, 0.393, 6.125], [2.869, 3.189, 7.355], [0.471, 9.284, 10.109], [0.127, 3.354, 7.659], [4.688, 8.921, 14.298], [7.943, 5.652, 6.076], [7.91, 9.407, 5.256], [6.96, 4.918, 11.189], [6.96, 10.434, 7.436], [2.6, 7.621, 10.463], [5.672, 6.67, 7.72], [6.789, 10.482, 5.815], [5.194, 10.15, 5.575], [3.01, 9.864, 9.655], [5.184, 2.618, 12.117], [5.534, 3.272, 6.481], [0.417, 8.698, 13.434], [0.074, 8.82, 5.779], [6.182, 8.06, 8.415], [6.534, 6.389, 6.388], [7.602, 4.289, 5.204], [2.514, 9.981, 5.873], [3.943, 3.288, 6.126], [5.106, 0.725, 10.186], [9.007, 8.393, 5.982], [5.945, 1.924, 10.882], [3.984, 0.674, 7.73], [2.973, 6.073, 6.294], [8.116, 2.613, 7.107], [3.692, 1.853, 5.371], [0.015, 2.131, 10.548], [1.601, 4.134, 9.459], [9.042, 3.619, 7.954], [3.614, 4.779, 5.471], [7.008, 1.477, 5.171], [3.807, 8.67, 12.96], [8.846, 6.849, 5.429], [6.61, 9.453, 16.513], [10.247, 2.42, 13.381], [8.65, 8.45, 7.58], [5.913, 5.393, 8.688], [3.712, 0.737, 9.347], [9.835, 9.736, 12.861], [1.003, 3.462, 13.418], [5.455, 6.2, 15.499], [6.771, 4.4, 9.665], [0.203, 4.941, 13.632], [1.432, 7.697, 12.694], [7.038, 2.917, 5.941], [7.866, 9.646, 9.783], [1.665, 5.462, 7.045], [5.933, 3.031, 9.642], [0.355, 5.896, 23.823], [6.094, 0.161, 18.932], [2.48, 4.107, 19.626], [7.995, 7.637, 21.814], [5.275, 0.642, 22.009], [1.341, 5.864, 19.84], [8.04, 2.385, 23.769], [3.787, 9.419, 20.17], [0.35, 2.396, 23.828], [4.899, 9.375, 17.839], [2.316, 7.79, 19.741], [10.368, 5.841, 18.382], [5.22, 5.696, 18.506], [0.348, 9.398, 23.829], [6.748, 4.136, 23.396], [7.667, 7.471, 19.747], [8.776, 7.496, 18.094], [3.873, 3.933, 18.056], [5.952, 7.744, 18.657], [1.152, 9.442, 19.97], [7.995, 4.134, 21.811], [8.04, 9.382, 23.774], [5.274, 4.141, 22.006], [1.497, 7.647, 23.4], [0.025, 0.644, 22.012], [2.488, 0.609, 19.64], [2.745, 7.653, 21.813], [3.233, 8.232, 18.042], [2.003, 3.275, 14.652], [7.995, 0.633, 21.816], [5.274, 7.645, 22.008], [9.147, 2.416, 20.137], [5.198, 2.171, 18.384], [0.023, 7.646, 22.013], [4.159, 2.392, 22.295], [6.746, 7.637, 23.399], [3.76, 0.666, 18.04], [6.406, 4.033, 18.016], [1.495, 0.646, 23.403], [8.044, 5.881, 23.769], [9.411, 2.391, 22.298], [3.888, 2.337, 20.104], [5.598, 2.39, 23.823], [2.791, 9.398, 23.774], [6.938, 6.036, 16.141], [6.584, 2.421, 19.895], [7.778, 4.059, 19.701], [10.165, 9.499, 18.432], [10.349, 2.342, 18.216], [9.862, 2.492, 16.292], [1.221, 4.289, 17.849], [7.758, 0.75, 19.794], [2.746, 4.144, 21.81], [2.796, 5.896, 23.764], [2.793, 2.4, 23.772], [9.413, 5.89, 22.297], [1.362, 2.426, 19.707], [5.915, 1.548, 16.487], [3.887, 5.864, 19.998], [9.409, 9.393, 22.301], [6.744, 0.636, 23.4], [8.746, 9.337, 20.065], [5.602, 5.89, 23.82], [4.163, 5.893, 22.292], [9.153, 5.92, 20.11], [0.025, 4.141, 22.012], [1.631, 6.349, 15.458], [0.806, 7.678, 18.135], [1.5, 4.144, 23.398], [4.158, 9.394, 22.299], [5.598, 9.39, 23.827], [2.746, 0.65, 21.817], [5.305, 4.618, 12.676], [10.063, 0.756, 14.903], [8.6, 3.382, 12.024], [9.101, 4.145, 18.193], [5.595, 7.513, 14.526], [4.836, 4.86, 14.839], [1.01, 0.538, 18.021], [5.65, 10.238, 14.256], [9.45, 0.076, 10.798], [3.938, 9.099, 15.758], [8.976, 0.727, 18.241], [1.891, 8.444, 16.248], [8.265, 7.916, 15.987], [9.961, 9.297, 16.444], [9.668, 5.732, 16.068], [4.394, 6.332, 16.742], [7.965, 0.721, 14.99], [6.636, 5.726, 19.99], [2.868, 4.551, 16.079], [8.052, 3.922, 15.898]]}, "structure_after_r2SCAN": {"cell_angstrom": [10.5, 10.5, 29.0], "elements": "O O Si O O Si O O O O Si Si O Si O O Si Si Si O Si O O O Si Si O O O O Si Si O O O O Si O O O O O Si O Si Si O Si O O O O Si O O O O O O O O Si O Si Si Si O O Si O O O O O Hf O O O O O O Hf Hf Hf Hf O Hf Hf O O O O O O O Hf O Hf O O O O O O Hf O Hf Hf O O Hf O Hf O O O O O Hf Hf Hf O O Hf O O O Hf O O O Hf Hf O O Hf O O O O Hf Hf O O Gd Gd Gd O O O O O Dy O O Dy Gd O O O O O Gd Gd", "tags": "10011100110111100111001010010100011010000001010000110001011001111111010121122121211112211111222221211221122211222122111111112222111221221211222211111111111111111111", "positions_angstrom": [[7.383, 3.773, 13.663], [4.109, 6.675, 7.3], [1.584, 4.051, 7.823], [0.916, 9.012, 14.273], [3.383, 5.684, 12.158], [1.464, 2.661, 10.342], [2.352, 7.379, 5.547], [8.678, 5.124, 7.44], [2.669, 1.681, 9.877], [8.33, 3.818, 9.44], [1.629, 8.667, 6.267], [-0.218, 5.485, 14.577], [9.653, 6.912, 13.998], [1.862, 8.707, 9.493], [7.507, 1.587, 11.229], [1.655, 8.47, 7.893], [7.398, 9.168, 8.356], [2.64, 7.056, 11.87], [6.162, -0.163, 15.359], [1.683, 3.067, 11.937], [3.836, 0.393, 6.125], [2.869, 3.189, 7.355], [0.567, 9.343, 10.176], [0.127, 3.354, 7.659], [4.323, 8.46, 14.134], [7.943, 5.652, 6.076], [7.91, 9.407, 5.256], [6.921, 4.896, 11.17], [6.96, 10.434, 7.436], [2.434, 7.384, 10.3], [5.672, 6.67, 7.72], [6.789, 10.482, 5.815], [5.194, 10.15, 5.575], [3.156, 9.643, 9.66], [5.093, 2.306, 12.102], [5.534, 3.272, 6.481], [0.07, 8.146, 13.176], [0.074, 8.82, 5.779], [6.182, 8.06, 8.415], [6.534, 6.389, 6.388], [7.602, 4.289, 5.204], [2.514, 9.981, 5.873], [3.943, 3.288, 6.126], [5.169, 0.6, 10.07], [9.007, 8.393, 5.982], [5.928, 1.79, 10.831], [3.984, 0.674, 7.73], [2.973, 6.073, 6.294], [8.116, 2.613, 7.107], [3.692, 1.853, 5.371], [-0.05, 2.073, 10.302], [1.657, 4.046, 9.469], [9.042, 3.619, 7.954], [3.614, 4.779, 5.471], [7.008, 1.477, 5.171], [3.421, 8.214, 12.83], [8.846, 6.849, 5.429], [6.166, 8.969, 16.339], [10.067, 1.763, 13.025], [8.65, 8.45, 7.58], [5.913, 5.393, 8.688], [3.733, 0.576, 9.321], [9.488, 9.221, 12.686], [0.781, 2.829, 13.248], [5.114, 5.734, 15.315], [6.726, 4.381, 9.644], [-0.124, 4.283, 13.475], [1.07, 7.149, 12.414], [7.038, 2.917, 5.941], [7.896, 9.619, 9.782], [1.665, 5.462, 7.045], [5.841, 3.036, 9.713], [-0.183, 5.359, 23.511], [5.617, -0.331, 18.671], [1.982, 3.574, 19.331], [7.457, 7.1, 21.502], [4.736, 0.105, 21.698], [0.853, 5.316, 19.544], [7.501, 1.848, 23.457], [3.293, 8.905, 19.883], [-0.189, 1.859, 23.516], [4.438, 8.844, 17.608], [1.815, 7.236, 19.445], [9.9, 5.3, 18.072], [4.748, 5.204, 18.283], [-0.19, 8.862, 23.518], [6.209, 3.6, 23.084], [7.224, 6.953, 19.432], [8.339, 7.033, 17.798], [3.422, 3.436, 17.832], [5.482, 7.24, 18.443], [0.676, 8.91, 19.66], [7.457, 3.597, 21.499], [7.501, 8.845, 23.463], [4.736, 3.605, 21.694], [0.959, 7.11, 23.088], [-0.514, 0.107, 21.7], [2.009, 0.076, 19.329], [2.207, 7.116, 21.502], [2.798, 7.664, 17.805], [1.648, 2.55, 14.556], [7.457, 0.096, 21.504], [4.736, 7.108, 21.696], [8.657, 1.883, 19.845], [4.746, 1.645, 18.142], [-0.516, 7.109, 21.702], [3.621, 1.855, 21.983], [6.207, 7.1, 23.087], [3.317, 0.147, 17.757], [5.917, 3.535, 17.782], [0.957, 0.11, 23.092], [7.506, 5.344, 23.457], [8.872, 1.854, 21.986], [3.405, 1.796, 19.823], [5.06, 1.853, 23.511], [2.252, 8.861, 23.462], [6.561, 5.573, 16.019], [6.132, 1.893, 19.611], [7.292, 3.546, 19.402], [9.718, 8.961, 18.138], [9.9, 1.82, 17.933], [9.429, 1.982, 16.03], [0.751, 3.731, 17.59], [7.306, 0.222, 19.482], [2.208, 3.608, 21.498], [2.257, 5.36, 23.452], [2.255, 1.863, 23.46], [8.874, 5.354, 21.985], [0.892, 1.882, 19.43], [5.619, 1.125, 16.259], [3.385, 5.349, 19.745], [8.87, 8.856, 21.989], [6.206, 0.1, 23.089], [8.276, 8.813, 19.784], [5.064, 5.353, 23.508], [3.624, 5.356, 21.98], [8.666, 5.397, 19.803], [-0.514, 3.604, 21.7], [1.271, 5.772, 15.203], [0.36, 7.125, 17.865], [0.962, 3.607, 23.086], [3.62, 8.857, 21.987], [5.059, 8.853, 23.515], [2.207, 0.114, 21.505], [5.13, 4.364, 12.444], [9.768, 0.198, 14.678], [8.587, 3.362, 11.86], [8.637, 3.61, 17.924], [5.276, 7.06, 14.347], [4.574, 4.371, 14.632], [0.564, 0.02, 17.726], [5.234, 9.803, 14.093], [9.442, 0.037, 10.818], [3.556, 8.577, 15.586], [8.54, 0.184, 17.948], [1.499, 7.846, 15.994], [7.849, 7.45, 15.631], [9.613, 8.74, 16.162], [9.306, 5.225, 15.865], [3.992, 5.854, 16.499], [7.636, 0.064, 14.809], [6.172, 5.216, 19.71], [2.551, 3.995, 15.806], [7.544, 3.346, 15.698]]}, "notes_on_the_results": {"known_limit": "Where our DFT code holds a lanthanide's 4f shell in the core, it uses pslibrary's PAW files with an added f projector. That projector was set by agreement with VASP, so a repeat in VASP isn't wholly independent. "}, "run_times": ["melt and quench of 2 cells with the learned potential PET-MAD, 64 runs (164 atoms): 1,963 to 4,196 s each on 4 vCPUs (AMD EPYC, Intel Xeon).", "r²SCAN relaxation in VASP, 128 runs (164 atoms): 984 to 3,728 s each on 16 vCPUs (AMD EPYC, Intel Xeon).", "HSE06 single point in VASP, 4 runs (164 atoms): 1,331 to 1,927 s each on 16 vCPUs (AMD EPYC, Intel Xeon)."]}